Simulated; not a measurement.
{"formula": "RbCuCdO2", "space_group": "P2/c", "property": "electric field gradients and quadrupole couplings", "method": {"name": "r²SCAN", "program": "dft", "known_error": "In our tests on 74 crystals, 83 quadrupole couplings of various elements lay typically 10% from the measured ones, and within 25% four times in five, though small ones can be far off."}, "notes": ["The gradients are for atoms at rest. Vzz is the tensor's principal value of largest size. A coupling is the size of eQVzz/h, for the isotope's tabulated quadrupole moment Q (Stone, IAEA, INDC(NDS)-0833, 2021).", "The remaining notes are on the crystal's structure and ground state.", "r²SCAN binds monovalent Cu in oxides too weakly against divalent Cu and the metal, by about 0.1 eV for each Cu atom in our test against measurement. So it makes Cu₂O unstable against CuO and Cu, though the real one is stable.", "r²SCAN puts Cu's and Ag's filled d levels too high, so such a compound's gap is typically 0.8 to 1.5 eV too narrow, and can close."], "caution": "Some of these results are doubtful; see the notes after them.", "structure": {"cell": {"a": 6.362, "b": 4.597, "c": 6.445, "beta": 102.82}, "sites": [["Rb", "2e", 0, 0.2799, 0.25], ["Cu", "2b", 0.5, 0.5, 0], ["Cd", "2f", 0.5, 0.9815, 0.25], ["O", "4g", 0.2983, 0.2142, 0.9639]], "relaxed_in": "r²SCAN", "starting_structure": "a calculated one from the Alexandria database"}, "values": {"sites": {"Rb": {"Vzz_1e21_V_per_m2": -3.33, "asymmetry": 0.95, "isotope": "87Rb", "quadrupole_coupling_size_MHz": 10.8, "highest_NQR_line_MHz": 6.13}, "Cu": {"Vzz_1e21_V_per_m2": -9.96, "asymmetry": 0.18, "Vzz_axis": "towards a neighbouring O", "isotope": "63Cu", "quadrupole_coupling_size_MHz": 53.0, "highest_NQR_line_MHz": 26.6}, "Cd": {"Vzz_1e21_V_per_m2": -9.08, "asymmetry": 0.12}, "O": {"Vzz_1e21_V_per_m2": -2.03, "asymmetry": 0.96, "isotope": "17O", "quadrupole_coupling_size_MHz": 1.26, "highest_NQR_line_MHz": 0.334}}}, "ground_state": {"method": "r²SCAN", "program": "dft", "energy_above_hull_meV_per_atom": 48, "magnetic_order": "none"}, "notes_on_the_results": {"notes": ["By Löwdin's projections, Cu's d orbitals hold 9.60 electrons, and dxy + dx²−y² − (dxz + dyz)/2 − dz² is +0.35, with z along the axis of Vzz. These counts move charge from anions to cations, so they compare only between sites with like neighbours, and to about 0.03 electron. A positive imbalance makes Vzz more positive, but uneven p orbitals, which aren't counted, often outweigh it.", "Where the asymmetry is near 1, Vzz's sign and axis say little."]}, "run_times": {"this_property": ["r²SCAN single point with electric field gradients (10 atoms, 200 k-points): 24 s on 4 vCPUs (Intel Xeon).", "r²SCAN single point (10 atoms, 200 k-points): 37 s on 4 vCPUs (Intel Xeon).", "Together these used 4.1 vCPU-minutes."]}}